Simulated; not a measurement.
{"film": "ZrSi2", "face": "ZrSi₂(021)", "precursor": "ZrF4", "co_reactants": ["Si2Cl6", "H2"], "about": "A calculated cycle of thermal atomic layer deposition (ALD), in growth on one face of the film itself, so it says nothing of nucleation on another material. Its values are calculated, and use a measurement only where they say so. The precursor and the process may never have been tried, and volatility wasn't calculated. * marks an adsorbed species, (g) a gas and (s) a solid. Formulas show which atoms are joined, and no multiple bonds.", "caveat": "In rev-vdW-DF2's tests of this slab with Cl, CO and an adatom, a finer k-mesh than the energies' moved an energy of adsorption by up to 0.02 eV (1.3%), a wider cell (where the site was the same) by 0.03 eV (2.3%), and more held layers by 0.10 eV (7.1%), where the percentages are of those energies' mean size. By rev-vdW-DF2's static energies this ending would take up more Si even at the film's Si-poor limit, so a lone fragment here binds to a face that would probably be partly covered.", "series": ["Thermal ALD on ZrSi₂(021) with Si2Cl6 and then H2, in which the metal's precursor changes", "Thermal ALD on ZrSi₂(021) from ZrF4, in which the co-reactant changes", "Thermal ALD from ZrF4 and Si2Cl6 and then H2, in which the film or its face changes"], "conditions": "ZrF4 at 10 Pa for 2 s, then Si2Cl6 at 100 Pa for 10 s, then H2 at 100 Pa for 10 s, each followed by 5 s in vacuum. Single ZrF4 units are in equilibrium with larger molecules, which are taken to land as such units with no barrier.", "method": {"slab": "The slab was cut from the crystal at rev-vdW-DF2's lattice (a = 3.698, b = 14.789, c = 3.674 Å), and is 8.9 Å thick, with its lowest 56% of atoms held and Si outermost. In rev-vdW-DF2 it had the lowest surface energy, by only 2.8%, of 36 endings of 9 low-index faces that aren't polar, each in its smallest cell, at chemical potentials midway between those of the film's equilibria with its two neighbouring solids.", "dft": "Plane-wave PAW DFT in our DFT code. Each adsorbed fragment and each step was calculated alone on a slab about 11 to 14 Å wide. Learned potentials proposed poses and paths, and rev-vdW-DF2 gave the structures and the adsorbates' harmonic vibrations. r²SCAN+rVV10, optB88-vdW and RPBE are single points on those. optB88-vdW is close kin to rev-vdW-DF2, so their agreement shows little. RPBE has no dispersion, and can leave a molecule unbound on those structures, which acts as a false barrier to its landing, so its kinetics means little for bulky precursors.", "network": "The steps were listed by rule: the loss of each ligand, the scissions of small fragments, chosen transfers of H and of ligands, and the ways to volatile products. A step outside that list may be faster. A metal complex or silane that any of our cycles doses is taken only in the pose in which it lands, even where a step makes it on the face. Some have a form that is lower by 0.2 to about 2 eV, so such a step can be far too slow.", "rates": "Harmonic transition-state theory, on the adsorbates' own modes less a saddle's lowest, with those under 50 cm⁻¹ raised to that, and ideal gases with their full entropy. There's no tunnelling, and equivalent paths count once. Diffusion and a molecule's landing in its adsorbed state are assumed to have no barrier. An atom joins or leaves a solid, with no barrier, as a bare adatom. On a flat face a lone one usually lies well above the solid, so the last ligand may leave more easily at a real step or island. A metal atom can also do so with one of the face's O, as at a kink, and in a further run with one halogen. Either can give etching, which may or may not be real. Where DFT's layers of a compound film's own elements, or of Al or Zn, gather into islands, atoms also pass straight between those and the solids, which can speed etching as well as growth, though a step's values are a lone adatom's. Other atoms first have to leave theirs.", "simulation": "Our own mean-field rate equations, with 15 sites a nm² and nothing fitted to measurements, ran from the clean face for up to 100 cycles. Residues can go on building up for thousands, so even a growth that isn't marked as still changing may later fall, or stop. By-products never return, one with a metal, Si or B but no C or H leaves no faster than its vapour pressure in that functional allows (where it isn't also a reactant, and the calculated solids and 100 Pa of O2 can make it up; RPBE's is often many powers of ten above the others', and can give false etching), and the face keeps its structure. In a cycle, residues stay on top and block the face, and a solid that their chemical potentials favour is only noted. The precursor was also run by itself, on the steps that all its cycles on this face share, and once more with its metal's carbides, nitrides, oxides and phosphides free to grow and one atomic layer of the film within reach. Any carbon of its own can also become graphite, with no barrier, in a third such run, and in no other. In those three its own O, and its N except on a nitride, are crowded as its other fragments are. No other solid has a surface of its own, so the model can miss the growth of an oxide that ends a real window. The cycles ended sooner only where they repeated exactly, or were very slow to integrate. Any others are marked as still changing if their deposit varied by over 5% plus 0.005 atoms a nm² in the last 30, unless they swing. A swing's mean can depend on the time steps. The metal and each calculated compound of the film's two elements can grow, with no barrier to nucleation or to mixing, though a bare metal atom reaches a compound only through its pure solid, and one atomic layer of the earlier film can react in each cycle, or in the whole of a reactant's run by itself. Many windows rest on that depth. Si or B that nothing takes up stays adsorbed, so its dose limits itself by assumption. Bare foreign adatoms that are under 1e-20 a site name no solid, unless the face also holds islands of them, or bare carbon chains.", "crowding": "A fragment's binding weakens as in DFT's layers of it, or of one with the same two or more atoms other than H, and steeply beyond the densest, which a small cell can make too sharp for a large ligand. Any other, and NH3, is raised by the layer's spreading pressure times its van der Waals footprint, and if it's volatile by at most its binding. Any attraction in DFT's layers is left out, unless single atoms gather into islands. A gas with a calculated vapour pressure counts as volatile above 1e-4 Pa, a sharp switch that can itself start or stop the growth. Only this cycle's own layers lend their curves, so another cycle on this face may crowd the same fragment differently. A molecule that may lie on top of the layer takes almost no room, so one that evaporates slowly can pile up past a layer. A metal complex's saddle is raised as its reactants are, and any other by the mean of its two sides. There are no hydrogen bonds between unlike species, so NH3 and H2O are hindered too much. In 5678 of our rev-vdW-DF2 calculations of a fragment or a saddle in a layer of another, made after this rule was chosen, the mean rise was 0.52 eV, and 0.80 eV by this rule, whose mean error was 0.50 eV (77% of the rises' mean size). 40% of those layers were of O, CO, Cl or F, and 75% on pure metals. A full layer can jam, since a step's products need their whole size in it, which can give a false lack of growth. Growth can be very sensitive to those sizes: making one residue 7% smaller cut one cycle's a hundredfold, and giving fragments that differ only in H their own sizes, in place of one, moved some onsets by over 200 K, in several functionals alike. The model also assumes that H crowds only H, that bare metal atoms crowd only each other, that a co-reactant's own O, N, halogen, Si, B, Al or Zn species crowd only each other (but for O beside a halide or oxide precursor), and that all the rest crowd each other. In DFT's layers those groups do crowd each other. The assumption stands in for a real layer's defects and for reactions on top of it, so the groups' amounts can add up to more than a real face holds. One further run has a single group."}, "checks_against_measurements": ["This model missed our pass mark against published processes (70% of each outcome right, and temperatures within 50 K, better than guessing their median and 75% in order). So did an earlier version, whose cases guided its changes. It ran at its own doses, on flat faces, and is fitted to no case, but wasn't built blind to any. Growth counted, self-limited or not, at any temperature that the paper tried, unless one foreign solid stayed favoured. The figures are rev-vdW-DF2's. Its new cases are too few for a pass. Of 6 processes that grew the metal, it grew it in 3, but all of those are just old cases with one more dose. In 6 that grew an oxide or a nitride, it grew no metal, but nothing else either. For 7 precursors, its temperatures of decomposition were a mean 219 K from the published ones (42% of the absolute temperature; +162 K with its sign), or 120 K (23%; +40 K) if their carbon can become graphite, against 85 K for guessing their median. Many of the published ones are only upper bounds, and one is disputed. On the old cases, which are no test of the changes, it grew the metal in 19 of the 24 that did (RPBE in 4, and rev-vdW-DF2 in 2 if every adsorbate crowds every other), and wrongly in 3 of the 11 that didn't. It was off by 78 K (16%; +58 K) in 18 lowest reported temperatures of growth, against 47 K for guessing, and by 267 K (50%; +255 K) in 8 of decomposition, or 126 K (24%; +37 K) with graphite, against 86 K. Temperatures outside 50 to 650 °C count as those ends, and without graphite 9 of the 15 precursors didn't decompose below 650 °C. Most of the processes that grew the metal burn the ligands of Ru, Rh or Ir, and none confirms the model's growth from a chloride, or of a silicide or an aluminide.", "The model also missed our pass mark on published processes for Co, Cu, Ni, Pt, W and four nitrides, with no silicide or aluminide among them. They were listed beforehand, but the model was then changed after runs on closely related cycles, and a few weren't calculated. In rev-vdW-DF2 it grew the metal in 13 of 15 that did (7 if every adsorbate crowds every other, and 4 in RPBE), though two of those were only a Cu precursor's own decomposition. The count stayed at 13 until more of nitrogen's steps were added, which made it 14, but that came after these results had been seen, so the gain is no test. It grew the metal in just 2 of 12 more that had been set aside as poorer tests. It grew a conducting nitride in 2 of 10 that did, and only from 450 °C. Of 28 that gave an oxide, another nitride or nothing, it wrongly grew the conductor in 11 (4 with that crowding), and nothing in 14. With O₂ or O₃ as the only co-reactant, all 12 processes of Co, Cu, Ni and W really gave oxides, but it gave the metal in 7. It was off by a mean 122 K (23% of the absolute temperature; +89 K with its sign) in 11 lowest reported temperatures of growth, most of all on the nitrides, against 79 K for guessing their median. In 11 temperatures of decomposition, many only bounds and none on Cu or Ni, it was off by 264 K (51%; +264 K), or 135 K (26%; +84 K) with graphite, against 66 K. Those figures count as 650 °C the 2 that didn't grow below that, and the 7 that didn't decompose (1 with graphite).", "Against the tabulated enthalpies of 26 whole reactions of 12 precursors (halides, carbonyls and RuO₄), for each molecule of precursor, the mean absolute error was 1.57 eV (47% of the mean size) in rev-vdW-DF2, 1.59 (47%) in r²SCAN+rVV10, 1.94 (57%) in optB88-vdW and 1.76 (52%) in RPBE. Every one was too far uphill in every method, so the methods' spread doesn't show this error. VASP repeated three of them in all but RPBE, and was a further 0.05 to 0.36 eV uphill (2% to 13% of the error). In rev-vdW-DF2, 93 differences between them of over 0.3 eV (5.1 on average) were 15% off, and 95% had the right sign. So rev-vdW-DF2 missed our pass mark (0.5 eV and 15%). For 3 that burn two precursors' ligands, the mean absolute error was 5.53 eV (8.9% of the mean size) in rev-vdW-DF2, 4.46 (7.1%) in r²SCAN+rVV10, 5.67 (9.1%) in optB88-vdW and 4.88 (7.8%) in RPBE. So rev-vdW-DF2 missed our pass mark (the same).", "Against 15 barriers of small molecules on Ru, Rh, Ir and NiAl, derived from measurements (three are those of functionals that match molecular beams, one of them RPBE), the mean absolute error was 0.41 eV (46% of the mean size) in rev-vdW-DF2, 0.50 (55%) in r²SCAN+rVV10, 0.35 (39%) in optB88-vdW and 0.16 (18%) in RPBE. On average rev-vdW-DF2 put the 7 from the gas 0.56 eV (77%) too low, the 5 splittings on the surface 0.29 eV (31%) too low and the 3 recombinations 0.28 eV (22%) too high. In rev-vdW-DF2, 29 differences between them of over 0.2 eV (0.87 on average) were 58% off, and 86% had the right sign. So rev-vdW-DF2 missed our pass mark (0.2 eV and 25%, with differences under 50% off and 85% right in sign). RPBE met it. Trends between faces are barely tested. No measured case had a halogen, a precursor or a large ligand, or was on Mo or a silicide.", "Against 9 binding energies of H, O and small molecules on Ru, Rh and Ir, derived from measurements, the mean absolute error was 0.33 eV (29% of the mean size) in rev-vdW-DF2, 0.49 (43%) in r²SCAN+rVV10, 0.33 (29%) in optB88-vdW and 0.29 (25%) in RPBE. In rev-vdW-DF2, all of them were too strong. RPBE's error is mostly that of NH₃ and two alkanes, which it binds too weakly or not at all. In rev-vdW-DF2, 7 differences between them of over 0.2 eV (0.61 on average) were 25% off, and 100% had the right sign. So rev-vdW-DF2 missed our pass mark (0.2 eV and 25%, with differences under 50% off and 85% right in sign). Trends between faces are barely tested. No measured case had a halogen, a precursor or a large ligand, or was on Mo or a compound."], "this_network": {"fragments": 50, "steps": {"with a saddle": 67, "with an estimated top": 3, "dropped, since a fragment of theirs falls apart by itself": 2}, "layers": 9}, "how_steps_are_given": "Each functional's list is the reaction energy and the barrier (electronic, in eV), and log10 of the rate constant per second at 200, 300 and 400 °C. All are for the bare face, and count from reactants that lie apart, so crowding changes them. A rate is the constant times each reactant's coverage, and a landing's is for one site at its dose's pressure. The bonds and the prefactor are rev-vdW-DF2's, and the prefactor goes with the electronic barrier at 300 °C. The lists of fastest steps rank only scissions, chosen transfers and desorption, and not additions or most other reverse steps, which may be faster.", "cycle": {"simulation": "rev-vdW-DF2's at 400 °C", "outcome": "no growth of ZrSi2", "route": "A closed route for one unit of film, which doesn't run at any useful rate. It's pieced together from the commonest steps in any of that simulation's cycles, with a preference for taking up a co-reactant and for ordinary by-products.", "net": {"reaction": "ZrF4(g) + 2 Si2Cl6(g) + 6 H2(g) → ZrSi2(s) + 2 SiF2(g) + 12 HCl(g)", "electronic energy, and free energy at 200, 300 and 400 °C with each gas at 1 bar, in eV": {"rev-vdW-DF2": [11.25, 7.43, 6.66, 5.9], "r²SCAN+rVV10": [12.31, 8.49, 7.72, 6.96], "optB88-vdW": [12.01, 8.19, 7.42, 6.67], "RPBE": [10.82, 7.01, 6.24, 5.48]}, "agreement": "The functionals agree on the sign at 300 °C, where they differ by up to 1.48 eV, or 21% of its mean size."}, "doses": [{"dose": "ZrF4", "sum": "3 ZrSi2(s) + ZrF4(g) → 4 ZrSi(s) + 2 SiF2(g)", "steps": [{"step": "ZrF4(g) → ZrF4*", "rev-vdW-DF2": [-1.19, 0.0, 3.8, 3.8, 3.7], "r²SCAN+rVV10": [-1.5, 0.0, 3.5, 3.7, 3.7], "optB88-vdW": [-1.26, 0.0, 3.8, 3.8, 3.7], "RPBE": [0.11, 0.11, -2.5, -2.0, -1.7]}, {"step": "ZrSi2(s) → ZrSi(s) + Si*", "times": "3", "reaction_energy_eV": {"rev-vdW-DF2": -0.1, "r²SCAN+rVV10": -0.19, "optB88-vdW": -0.13, "RPBE": -0.17}}, {"step": "ZrF4* + Si* → ZrF3* + SiF*", "note": "Its top is the highest of several saddles.", "rev-vdW-DF2": [-0.22, 0.71, 6.6, 7.9, 8.9], "r²SCAN+rVV10": [-0.24, 0.77, 5.9, 7.4, 8.4], "optB88-vdW": [-0.09, 0.69, 6.9, 8.1, 9.0], "RPBE": [-0.49, 0.35, 10.5, 11.1, 11.6], "bonds_at_the_saddle": "Zr–F 2.08 Å, F–Si 1.99 Å", "log10_prefactor": 14.2}, {"step": "ZrF3* → ZrF2* + F*", "rev-vdW-DF2": [0.96, 2.8, 4.6, 5.8], "r²SCAN+rVV10": [0.25, 1.03, 2.0, 3.9, 5.2], "optB88-vdW": [0.35, 0.97, 2.7, 4.5, 5.7], "RPBE": [0.26, 0.88, 3.6, 5.3, 6.4], "bonds_at_the_saddle": "Zr–F 2.28 Å", "log10_prefactor": 13.0}, {"step": "ZrF2* → ZrF* + F*", "rev-vdW-DF2": [0.24, 0.83, 4.0, 5.5, 6.6], "r²SCAN+rVV10": [0.23, 0.89, 3.3, 5.0, 6.1], "optB88-vdW": [0.26, 0.82, 4.1, 5.6, 6.6], "RPBE": [0.22, 0.68, 5.6, 6.8, 7.7], "bonds_at_the_saddle": "Zr–F 2.66 Å", "log10_prefactor": 12.8}, {"step": "ZrF* → Zr* + F*", "rev-vdW-DF2": [0.88, 1.68, -5.7, -2.5, -0.4], "r²SCAN+rVV10": [0.84, 1.74, -6.3, -3.1, -0.8], "optB88-vdW": [0.91, 1.68, -5.7, -2.6, -0.4], "RPBE": [1.07, 1.78, -6.7, -3.4, -1.1], "bonds_at_the_saddle": "Zr–F 2.95 Å", "log10_prefactor": 12.3}, {"step": "Si* + F* → SiF*", "rev-vdW-DF2": [-0.03, 1.05, 1.7, 3.6, 5.0], "r²SCAN+rVV10": [0.0, 1.29, -0.9, 1.5, 3.2], "optB88-vdW": [0.04, 1.11, 1.0, 3.0, 4.5], "RPBE": [-0.17, 1.09, 1.2, 3.2, 4.7], "bonds_at_the_saddle": "F–Si 2.22 Å", "log10_prefactor": 12.8}, {"step": "SiF* + F* → SiF2*", "times": "2", "rev-vdW-DF2": [0.26, 0.86, 3.6, 5.2, 6.4], "r²SCAN+rVV10": [0.24, 1.02, 1.9, 3.8, 5.1], "optB88-vdW": [0.18, 0.82, 4.0, 5.6, 6.6], "RPBE": [0.15, 0.88, 3.4, 5.0, 6.2], "bonds_at_the_saddle": "Si–F 2.25 Å", "log10_prefactor": 12.8}, {"step": "SiF2* → SiF2(g)", "times": "2", "rev-vdW-DF2": [2.09, 2.09, -4.5, -0.8, 1.7], "r²SCAN+rVV10": [2.57, 2.57, -9.6, -5.0, -1.8], "optB88-vdW": [2.03, 2.03, -3.9, -0.3, 2.2], "RPBE": [1.71, 1.71, -0.5, 2.5, 4.5], "log10_prefactor": 17.5}, {"step": "Zr* → Zr(s)", "reaction_energy_eV": {"rev-vdW-DF2": 0.42, "r²SCAN+rVV10": 0.54, "optB88-vdW": 0.37, "RPBE": 0.44}}, {"step": "Zr(s) + Si* → ZrSi(s)", "reaction_energy_eV": {"rev-vdW-DF2": -1.66, "r²SCAN+rVV10": -1.79, "optB88-vdW": -1.59, "RPBE": -1.61}}]}, {"dose": "Si2Cl6", "sum": "4 ZrSi(s) + 2 Si2Cl6(g) → 4 ZrSi2(s) + 12 Cl*", "steps": [{"step": "Si2Cl6(g) → Si2Cl6*", "times": "2", "rev-vdW-DF2": [-0.52, 0.0, 4.7, 4.7, 4.4], "r²SCAN+rVV10": [-0.54, 0.0, 4.7, 4.7, 4.5], "optB88-vdW": [-0.7, 0.0, 4.7, 4.7, 4.6], "RPBE": [0.46, 0.46, -4.9, -3.8, -3.0]}, {"step": "Si2Cl6* → 2 SiCl3*", "times": "2", "note": "Its top isn't a converged saddle, but is held where a learned potential's was. In DFT further bonds parted beyond its top.", "rev-vdW-DF2": [-1.79, 9.9, 10.4, 10.8], "r²SCAN+rVV10": [-1.94, 0.49, 7.8, 8.6, 9.3], "optB88-vdW": [-1.67, 0.38, 8.9, 9.6, 10.1], "RPBE": [-1.19, 0.92, 3.2, 4.9, 6.1], "log10_prefactor": 13.0}, {"step": "SiCl3* → SiCl2* + Cl*", "times": "4", "rev-vdW-DF2": [-0.67, 0.3, 9.2, 9.7, 10.1], "r²SCAN+rVV10": [-0.72, 0.5, 7.1, 8.0, 8.6], "optB88-vdW": [-0.58, 0.37, 8.4, 9.1, 9.6], "RPBE": [-0.63, 0.5, 7.1, 8.0, 8.6], "bonds_at_the_saddle": "Cl–Si 2.75 Å", "log10_prefactor": 12.4}, {"step": "SiCl2* → SiCl* + Cl*", "times": "4", "rev-vdW-DF2": [-0.87, 0.21, 10.0, 10.4, 10.7], "r²SCAN+rVV10": [-0.89, 0.34, 8.7, 9.3, 9.8], "optB88-vdW": [-0.77, 0.26, 9.5, 10.0, 10.3], "RPBE": [-0.78, 0.3, 9.1, 9.6, 10.0], "bonds_at_the_saddle": "Si–Cl 2.30 Å", "log10_prefactor": 12.3}, {"step": "SiCl* → Cl* + Si*", "times": "4", "rev-vdW-DF2": [-0.39, 0.64, 5.8, 7.0, 7.8], "r²SCAN+rVV10": [-0.43, 0.83, 3.8, 5.3, 6.4], "optB88-vdW": [-0.43, 0.59, 6.3, 7.4, 8.2], "RPBE": [-0.15, 0.93, 2.7, 4.4, 5.6], "bonds_at_the_saddle": "Si–Cl 2.58 Å", "log10_prefactor": 12.6}, {"step": "ZrSi(s) + Si* → ZrSi2(s)", "times": "4", "reaction_energy_eV": {"rev-vdW-DF2": 0.1, "r²SCAN+rVV10": 0.19, "optB88-vdW": 0.13, "RPBE": 0.17}}]}, {"dose": "H2", "sum": "6 H2(g) + 12 Cl* → 12 HCl(g)", "steps": [{"step": "H2(g) → H2*", "times": "6", "rev-vdW-DF2": [-0.14, 0.0, 4.8, 4.7, 4.7], "r²SCAN+rVV10": [-0.17, 0.0, 5.1, 5.0, 4.9], "optB88-vdW": [-0.11, 0.0, 4.4, 4.4, 4.5], "RPBE": [0.06, 0.06, 2.6, 2.9, 3.2]}, {"step": "H2* → 2 H*", "times": "6", "rev-vdW-DF2": [-0.97, 0.32, 10.5, 10.9, 11.2], "r²SCAN+rVV10": [-1.15, 0.31, 10.7, 11.1, 11.3], "optB88-vdW": [-0.96, 0.37, 10.1, 10.5, 10.9], "RPBE": [-0.93, 0.36, 10.1, 10.6, 10.9], "bonds_at_the_saddle": "H–H 1.20 Å", "log10_prefactor": 13.8}, {"step": "Cl* + H* → HCl*", "times": "12", "rev-vdW-DF2": [2.0, 2.05, -7.4, -3.5, -0.8], "r²SCAN+rVV10": [2.19, 2.24, -9.5, -5.3, -2.3], "optB88-vdW": [1.99, 2.03, -7.3, -3.4, -0.7], "RPBE": [1.85, 1.85, -5.8, -2.2, 0.3], "bonds_at_the_saddle": "Cl–H 1.30 Å", "log10_prefactor": 14.5}, {"step": "HCl* → HCl(g)", "times": "12", "rev-vdW-DF2": [0.23, 0.23, 12.6, 12.9, 13.1], "r²SCAN+rVV10": [0.24, 0.24, 12.5, 12.8, 13.0], "optB88-vdW": [0.25, 0.25, 12.5, 12.8, 13.0], "RPBE": [-0.18, 0.0, 13.0, 13.1, 13.1], "log10_prefactor": 15.0}]}]}, "competing_reactions": {"fastest_steps_of_each_reactant_and_ligand": {"ZrF4*": [{"step": "ZrF4* → ZrF3* + F*", "note": "Its top isn't a converged saddle, but is held where a learned potential's was.", "rev-vdW-DF2": [-0.19, 0.49, 8.8, 9.7, 10.3], "r²SCAN+rVV10": [-0.24, 0.51, 8.5, 9.5, 10.2], "optB88-vdW": [-0.13, 0.49, 8.7, 9.7, 10.3], "RPBE": [-0.32, 0.0, 13.0, 13.1, 13.1], "log10_prefactor": 14.0}, {"step": "ZrF4* + Si* → ZrF3* + SiF*", "values": "as above"}, {"step": "ZrF4* → ZrF4(g)", "rev-vdW-DF2": [1.19, 1.19, 5.4, 7.4, 8.8], "r²SCAN+rVV10": [1.5, 1.5, 2.1, 4.7, 6.5], "optB88-vdW": [1.26, 1.26, 4.7, 6.9, 8.4], "RPBE": [-0.11, 0.0, 13.0, 13.1, 13.1], "log10_prefactor": 17.9}], "Si2Cl6*": [{"step": "Si2Cl6* → Si2Cl6(g)", "rev-vdW-DF2": [0.52, 0.52, 12.1, 12.9, 13.1], "r²SCAN+rVV10": [0.54, 0.54, 11.9, 12.7, 13.1], "optB88-vdW": [0.7, 0.7, 10.3, 11.4, 12.1], "RPBE": [-0.46, 0.0, 13.0, 13.1, 13.1], "log10_prefactor": 17.5}, {"step": "Si2Cl6* → 2 SiCl3*", "values": "as above"}, {"step": "Si2Cl6* → SiCl2SiCl3* + Cl*", "note": "Its top is the highest of several saddles.", "rev-vdW-DF2": [-1.69, 0.19, 10.0, 10.4, 10.6], "r²SCAN+rVV10": [-1.73, 0.26, 9.4, 9.8, 10.2], "optB88-vdW": [-1.56, 0.26, 9.3, 9.8, 10.1], "RPBE": [-0.96, 0.74, 4.3, 5.6, 6.6], "bonds_at_the_saddle": "Si–Cl 2.11 Å", "log10_prefactor": 12.1}], "H2*": [{"step": "H2* → H2(g)", "rev-vdW-DF2": [0.14, 0.14, 13.0, 13.1, 13.1], "r²SCAN+rVV10": [0.17, 0.17, 13.0, 13.1, 13.1], "optB88-vdW": [0.11, 0.11, 13.0, 13.1, 13.1], "RPBE": [-0.06, 0.0, 13.0, 13.1, 13.1], "log10_prefactor": 14.3}, {"step": "H2* → 2 H*", "values": "as above"}, {"step": "H2* + F* → HF* + H*", "rev-vdW-DF2": [0.62, 1.14, 1.2, 3.2, 4.7], "r²SCAN+rVV10": [0.63, 1.21, 0.4, 2.6, 4.1], "optB88-vdW": [0.67, 1.16, 1.0, 3.1, 4.5], "RPBE": [0.54, 1.12, 1.4, 3.4, 4.8], "bonds_at_the_saddle": "H–H 0.86 Å, H–F 1.42 Å", "log10_prefactor": 13.2}]}, "the_precursor_alone": {"about": "One dose and purge of the precursor on the clean face at 400 °C, in rev-vdW-DF2's simulation.", "gases_given_off_less_taken_up_per_nm2": {"SiF2(g)": 0.015, "ZrF4(g)": -0.012}, "left_on_each_nm2": {"Si*": 4.9}, "one_of_its_routes": "2 ZrSi2(s) + ZrF4(g) → 3 ZrSi(s) + SiF2(g) + 2 F*", "steps": [{"step": "ZrF4(g) → ZrF4*", "values": "as above"}, {"step": "ZrF4* + Si* → ZrF3* + SiF*", "values": "as above"}, {"step": "ZrF3* → ZrF2* + F*", "values": "as above"}, {"step": "ZrF2* → ZrF* + F*", "values": "as above"}, {"step": "ZrF* → Zr* + F*", "values": "as above"}, {"step": "SiF* + F* → SiF2*", "values": "as above"}, {"step": "SiF2* → SiF2(g)", "values": "as above"}, {"step": "Zr* → Zr(s)", "values": "as above"}, {"step": "ZrSi2(s) → ZrSi(s) + Si*", "times": "3", "values": "as above"}, {"step": "1/2 Zr(s) + Si* → 1/2 ZrSi2(s)", "times": "2", "reaction_energy_eV": {"rev-vdW-DF2": -0.78, "r²SCAN+rVV10": -0.8, "optB88-vdW": -0.73, "RPBE": -0.72}}]}, "by_thermodynamics": {"about": "Each reactant's most favourable overall reaction by itself or with the film, whatever its rate, among the calculated solids and this network's gases, by rev-vdW-DF2's free energy at 300 °C.", "ZrF4": {"reaction": "ZrF4(g) → ZrF4(s)", "electronic energy, and free energy at 200, 300 and 400 °C with each gas at 1 bar, in eV": {"rev-vdW-DF2": [-1.95, -0.85, -0.63, -0.42], "r²SCAN+rVV10": [-2.63, -1.52, -1.31, -1.09], "optB88-vdW": [-2.24, -1.14, -0.93, -0.71], "RPBE": [-0.47, 0.64, 0.85, 1.06]}, "agreement": "The functionals disagree on the sign at 300 °C, where they differ by up to 2.16 eV, or 232% of its mean size."}, "Si2Cl6": {"reaction": "3/2 ZrSi2(s) + Si2Cl6(g) → 5 Si(s) + 3/2 ZrCl4(g)", "electronic energy, and free energy at 200, 300 and 400 °C with each gas at 1 bar, in eV": {"rev-vdW-DF2": [-1.03, -1.48, -1.57, -1.66], "r²SCAN+rVV10": [-1.08, -1.53, -1.62, -1.71], "optB88-vdW": [-1.55, -2.0, -2.09, -2.18], "RPBE": [-1.4, -1.86, -1.95, -2.04]}, "agreement": "The functionals agree on the sign at 300 °C, where they differ by up to 0.52 eV, or 29% of its mean size."}, "H2": "none"}, "decomposition_in_the_gas": {"method": "Single points in Gaussian bases in our DFT code, on PBE0-D3(BJ) structures, for the single steps that a search with the learned potential OrbMol-v2 found likeliest. Saddles have transition-state theory's rates, and bonds that break without one a ceiling, from rejoining at every collision. The rates are for 10 Pa of the vapour in 100 Pa of N2, and are forward ones alone, so less is lost where the products rejoin. Surfaces, chains and routes of several steps aren't counted, and can be far faster. Against 5 measured rates of silanes' and aluminium alkyls' eliminations at high pressure, the rates were off by a mean factor of 18.1 in ωB97M-V, 19.8 in PBE0-D3(BJ) and 86.0 in r²SCAN-D4. As free-energy barriers, in ωB97M-V, 8 differences between them of over 0.2 eV (0.68 on average) were 29% off, and 100% had the right sign. So ωB97M-V missed our pass mark (tenfold, with differences under 50% off and 85% right in sign). No transition metal's rate was checked, nor the slowing at low pressure. These rates aren't in the simulation.", "ZrF4": {"fastest_at_400_°C": "ZrF4 → ZrF3 + F", "log10 of a ceiling on the calculated channels' forward rate per second at 200, 300 and 400 °C": {"ωB97M-V": [-54.4, -41.9, -33.3], "PBE0-D3(BJ)": [-52.9, -40.7, -32.3], "r²SCAN-D4": [-54.2, -41.8, -33.2], "ωB97M(2)": [-54.0, -41.6, -33.0], "CCSD(T)": [-54.4, -41.8, -33.2]}, "notes_on_the_results": {"doubts": ["The splitting of Zr2F8 isn't counted as decomposition. In ωB97M-V, 6.75% of the formula units in 10 Pa are single ZrF4 at 100 °C, and 100% at 400 °C. The total lacks their reactions with each other, and the oligomers' own channels."]}}, "Si2Cl6": {"fastest_at_400_°C": "Si2Cl6 → SiCl4 + SiCl2", "log10 of the calculated channels' forward rate per second at 200, 300 and 400 °C": {"ωB97M-V": [-7.2, -3.5, -1.0], "PBE0-D3(BJ)": [-7.7, -3.9, -1.3], "r²SCAN-D4": [-7.7, -4.0, -1.3], "ωB97M(2)": [-8.3, -4.4, -1.7], "CCSD(T)": [-8.8, -4.8, -2.1]}}, "H2": {"fastest_at_400_°C": "H2 → 2 H", "log10 of a ceiling on the calculated channels' forward rate per second at 200, 300 and 400 °C": {"ωB97M-V": [-39.8, -31.6, -25.8], "PBE0-D3(BJ)": [-38.0, -30.1, -24.5], "r²SCAN-D4": [-39.4, -31.3, -25.6], "ωB97M(2)": [-39.8, -31.6, -25.8], "CCSD(T)": [-40.2, -31.9, -26.1]}}}}, "simulated_growth": {"about": "Simulated every 25 °C. Growth is the metal's atoms a nm² in the last cycle, and counts from 0.15. It's unlimited, as in chemical vapour deposition, if it's over 30 or if a dose of the precursor by itself still deposits over a quarter as much after 200 to 1,900 s of it, on the shared steps, which lack any traps or routes that this cycle's add. That deposit may then still be changing, by tenfold or more. What one reactant deposits otherwise is named at about that share, and etching is a net loss of the metal. Such rates assume an endless supply of gas. Self-limited growth needn't be saturated, since the cycle may clear the residues that stop a reactant by itself. A window is where growth is self-limited, the metal's share of the deposit is within 9 at.% of the film's, the precursor doesn't go on depositing with its residues, and no foreign solid is named. One is named only if it's favoured at the end of every dose (in unlimited growth, of the precursor's), among the elements and the incomplete set of compounds, nearly all binary, that were calculated. The face also has to hold over one atom a nm² of each of its foreign elements, even if only in whole ligands, so a solid may be favoured within a window too. Of several, the one that gains most for each of its atoms is named, though another may be more stable. All four functionals put every checked deposition from a halide, a carbonyl or RuO4 too far uphill, by about half of its enthalpy's mean size, so a lack of growth, or etching, may be false even where they agree.", "doubt": "In rev-vdW-DF2 ZrF4's dose is over 10,000 times its vapour pressure at 50 to 225 °C, so it would probably just condense there. The model doesn't let it, so any growth there may be false.", "rev-vdW-DF2": {"outcomes": {"50 to 75 °C": "no growth of ZrSi2, with solid ZrF4 favoured", "100 to 475 °C": "no growth of ZrSi2", "500 to 600 °C": "etching", "625 to 650 °C": "etching; a dose converts or removes nearly all of the main solid within reach, so the amounts may depend on that assumed depth"}, "°C": [100, 150, 200, 250, 300, 350, 400], "Zr in a cycle": [0, 0, 0, 0, 0, 0, -0.02], "Si in a cycle": [0.0083, 0.0096, 0.0077, 0, 0, 0, -0.04], "Zr from the precursor alone": [0, 0, 0, 0, 0, 0.0075, 0.005], "at_400_°C_where_the_cycles_give_no_growth": {"left_on_each_nm2": {"Si*": 6.6}}}, "r²SCAN+rVV10": {"outcomes": {"50 to 150 °C": "no growth of ZrSi2, with solid ZrF4 favoured", "175 to 625 °C": "no growth of ZrSi2", "650 °C": "etching"}, "°C": [100, 150, 200, 250, 300, 350, 400], "Zr in a cycle": [0, 0, 0, 0, 0.008, 0.032, 0.069], "Si in a cycle": [0, 0, 0, 0, 0.0079, 0.032, 0.069], "Zr from the precursor alone": [0, 0, 0, 0, 0.0054, 0, 0], "still_changing_in_the_last_cycle": "300 °C", "earlier_cycles_that_did_grow_where_the_last_doesn't,_if_ten_or_more": {"350 °C": 10}, "at_400_°C_where_the_cycles_give_no_growth": {"left_on_each_nm2": {"Cl*": 2.1, "Si*": 1.6}}}, "optB88-vdW": {"outcomes": {"50 to 75 °C": "no growth of ZrSi2, with solid ZrF4 favoured", "100 to 475 °C": "no growth of ZrSi2", "500 to 650 °C": "etching"}, "°C": [100, 150, 200, 250, 300, 350, 400], "Zr in a cycle": [0, 0, 0, 0, 0, -0.0083, -0.036], "Si in a cycle": [0.0077, 0.0082, 0.0089, 0, 0, -0.017, -0.073], "Zr from the precursor alone": [0, 0, 0, 0, 0.0071, 0.025, 0.01], "at_400_°C_where_the_cycles_give_no_growth": {"left_on_each_nm2": {"Si*": 6.6}}}, "RPBE": {"outcomes": {"50 to 650 °C": "no growth of ZrSi2"}, "°C": [100, 150, 200, 250, 300, 350, 400], "Zr in a cycle": [0, 0, 0, 0, 0, 0, 0.0081], "Si in a cycle": [0, 0, 0, 0, 0, 0, 0.008], "Zr from the precursor alone": [0, 0, 0, 0, 0, 0, 0.0053], "still_changing_in_the_last_cycle": "350 and 425 to 450 °C", "at_400_°C_where_the_cycles_give_no_growth": {"left_on_each_nm2": {"Si*": 4.0}, "most_limiting_step": "None was confirmed. Making SiF2* → SiF2(g) ten times faster both ways raises the growth a few cycles later from 0.0078 to 0.03, the most of 7 tried that pile up no residue, but that gain fades. Over the last 20 of 200 more cycles the mean growth is 0.00093 with that haste, and 0.0018 without. No other step was followed so long."}}, "rev-vdW-DF2, if every adsorbate crowds every other": {"50 to 500 °C": "no growth of ZrSi2", "525 to 600 °C": "etching", "625 to 650 °C": "etching; a dose converts or removes nearly all of the main solid within reach, so the amounts may depend on that assumed depth"}, "rev-vdW-DF2, if a metal atom can join or leave the film with one halogen, as at a kink": {"50 to 75 °C": "no growth of ZrSi2, with solid ZrF4 favoured", "100 to 475 °C": "no growth of ZrSi2", "500 to 600 °C": "etching", "625 to 650 °C": "etching; a dose converts or removes nearly all of the main solid within reach, so the amounts may depend on that assumed depth"}}, "one_simulated_cycle": {"about": "Cycle 100 of rev-vdW-DF2's simulation at 400 °C, on each nm². Only the largest amounts are given.", "doses": [{"dose": "ZrF4", "gases_given_off_less_taken_up": {"SiF2(g)": 0.24, "ZrF4(g)": -0.12}, "left_after_its_purge": {"Si*": 6.6}, "change_in_solids": {"ZrSi(s)": 0.48, "ZrSi2(s)": -0.36}}, {"dose": "Si2Cl6", "gases_given_off_less_taken_up": {"ZrCl4(g)": 0.13, "Si2Cl6(g)": -0.1}, "left_after_its_purge": {"Si*": 6.4, "Cl*": 0.096}, "change_in_solids": {"ZrSi(s)": -0.63, "ZrSi2(s)": 0.51}}, {"dose": "H2", "gases_given_off_less_taken_up": {"HCl(g)": 0.041, "H2(g)": -0.021, "ZrCl4(g)": 0.012}, "left_after_its_purge": {"Si*": 6.6}, "change_in_solids": {"ZrSi2(s)": -0.17, "ZrSi(s)": 0.15}}]}, "simulated_window_up_to_400_°C": {"rev-vdW-DF2": "none", "r²SCAN+rVV10": "none", "optB88-vdW": "none", "RPBE": "none", "agreement": "No functional has one.", "rev-vdW-DF2, if every adsorbate crowds every other": "none", "rev-vdW-DF2, if a metal atom can join or leave the film with one halogen, as at a kink": "none"}}